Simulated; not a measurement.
{"formula": "BiAsO4", "space_group": "P2_1/c", "property": "point defect", "of": {"defect": "Sn on Bi's site"}, "method": {"name": "r²SCAN supercell at one k-point, searched from several starting structures in PBEsol, relaxed in VASP, given its energies by single points in our DFT code, corrected for its size, and set against HSE06's band edges", "program": "VASP 6.6.1 for the supercells' structures, with our DFT code for their energies, our DFT code for the band edges and the permittivity, and pydefect 0.10.1 for the correction", "known_error": "Twenty donors' levels were 0.15 eV from measured ones on average, but the seven deeper than 0.1 eV were 0.4 off and the worst 1.4; formation energies were 0.5 eV off for Schottky and Frenkel pairs, nearly all in halides, and a like calculation of neutral oxygen vacancies was 0.8 eV off. All those tests but the oxygen vacancies' had VASP's energies for the supercells, and not our DFT code's. The cells weren't relaxed again in our DFT code, which would usually change the energies only slightly. A capture's relaxation and emission peak are more sensitive to that."}, "notes": ["Charges from +1 to −1 were calculated, in a supercell of 72 atoms whose images lie 9.9 Å apart. There, at one mean-value k-point, away from Γ, VASP relaxed nine defect structures with PBEsol, and then, with r²SCAN, the best at each charge that the defect held. A relaxation stops, often at its first step in the second functional, once it is predicted to gain under 4 meV more in the first or 8 meV in the second, and that gain is counted. One that runs out of steps may have up to 50 meV left. The size correction (after Kumagai and Oba) uses a static permittivity of 23 to 73 by axis.", "Only the nearest neighbours are listed, so longer bonds may be left out. In such a compound of Bi, HSE06's gap may be too wide as well as too narrow, and the levels' depths err with it. The edges' error also passes into the formation energies of charged states, and of those with a shallow or localised carrier.", "The remaining notes are on the crystal's structure and ground state.", "With spin–orbit coupling a gap in r²SCAN is usually too narrow, so it needn't be nearer the real one than the gap without."], "caution": "Some of these results are doubtful; see the notes after them.", "structure": {"cell": {"a": 6.744, "b": 7.206, "c": 8.301, "beta": 126.66}, "sites": [["Bi", "4e", 0.1971, 0.1323, 0.2824], ["As", "4e", 0.3137, 0.6636, 0.202], ["O", "4e", 0.1347, 0.6433, 0.6124], ["O", "4e", 0.1629, 0.5035, 0.2372], ["O", "4e", 0.3599, 0.6018, 0.0267], ["O", "4e", 0.3878, 0.2076, 0.1084]], "relaxed_in": "r²SCAN", "starting_structure": "a measured one from the Crystallography Open Database"}, "values": {"host_band_gap_eV": 4.82, "stable_charges": [1, -1], "transition_levels": [{"charges": "+1/-1", "above_valence_band_eV": 2.55, "below_conduction_band_eV": 2.27}], "formation_energy_with_fermi_level_at_valence_band_top_eV": {"+1": -0.83, "0": 1.93, "-1": 4.26}, "formation_energy_with_fermi_level_in_mid_gap_eV": 1.58, "growth_for_these_energies": {"favours_the_defect": "most", "chemical_potentials_from_elements_at_0_K_eV": {"Sn": -2.97, "Bi": -2.12}, "in_equilibrium_with": ["solid As₂O₃ from the Materials Project", "solid SnO₂ from the Materials Project", "solid SnAs₂O₇ (structure by analogy)"]}, "capture_of_a_carrier": {"charge_before": 0, "captures": "electron", "zero_phonon_line_eV": 2.48, "relaxation_energy_eV": 1.2, "mean_phonon_energy_meV": 49, "huang_rhys_factor": 24.5, "classical_barrier_to_nonradiative_capture_eV": 0.34, "emission_peak_if_radiative_eV": 1.28, "emission_width_at_300_K_eV": 0.67}}, "ground_state": {"method": "r²SCAN", "program": "our DFT code", "energy_above_hull_meV_per_atom": 0, "magnetic_order": "none"}, "notes_on_the_results": {"notes": ["Aligned by the mean electrostatic potential, HSE06's valence-band top lies 0.63 eV below r²SCAN's, and its conduction-band bottom 0.27 eV above r²SCAN's, whose gap is 3.92 eV with the supercell's settings. These values leave out spin–orbit coupling, which narrows the ground state's gap by 0.48 eV. Unless it is said below, a deep level stays put while those edges move, so its depth changes by that edge's shift.", "The formation energies and levels are from single points in our DFT code with r²SCAN, at the same k-point, on the structures that VASP relaxed: the perfect cell's and the defect's at charges of +1, 0 and −1. The elements' energies are our DFT code's too, as the chemical potentials are. The structures, the spins, the orbitals that decide which states count and the relaxation that follows a capture are VASP's. So are r²SCAN's own gap and band edges above, and the energy by which the perfect crystal traps a carrier, which therefore compares only roughly with the energies here.", "The level (+1/−1) takes more than one electron at once (negative U), and there the charge 0 lies 0.21 eV higher.", "At a charge of −1, it has 8 O at 2.37 to 2.81 Å, where Bi had 8 O at 2.32 to 2.69 Å. At a charge of +1, it has 8 O at 2.12 to 2.69 Å, where Bi had 8 O at 2.32 to 2.69 Å.", "At a charge of 0 the defect can capture an electron from the conduction-band bottom, which frees 2.48 eV. The atoms then move, by 4.0 amu^½ Å in mass-weighted distance, and give 1.20 eV to phonons, so the emission peaks at 1.28 eV. Of that relaxation, 0.37 eV is the correction for the cell's size, mostly for the ions' polarisation beyond it. The motion and its forces are only those within the cell. By the forces that set off that motion, the phonons' mean energy is 49 meV, and so the Huang–Rhys factor is 25. That makes the band 0.57 eV wide at half its height in the cold, and 0.67 eV at 300 K. The two states' parabolas cross 0.34 eV up, which is the classical barrier to capture without light. Any error in HSE06's gap passes into these energies. This capture is at the level (0/−1), 2.34 eV above the valence-band top and 2.48 eV below the conduction-band bottom. That isn't among the levels above, since the state at a charge of 0 misses being stable by 0.21 eV where it comes nearest. In that state, with one unpaired electron and 48% of the atoms' spin on one Sn, it has 8 O at 2.20 to 2.81 Å, where Bi had 8 O at 2.32 to 2.69 Å. Stiff modes rule the phonons' mean energy, so the Huang–Rhys factor is a lower bound. The electron is taken from its band's edge, though by this method it first traps itself in this crystal, by 0.97 eV, which would lower the zero-phonon line by as much. In our tests in GaN, this method's emission peaks were 0.15 to 0.9 eV too low.", "O₂ is taken as no richer than at 1000 K and 1 bar, and all else is at 0 K. With the Fermi level less than 0.83 eV above the valence-band top, or less than 0.56 eV below the conduction-band bottom, its energy is below zero, so it would form until it had pushed the Fermi level back.", "Another form of this crystal is 1 meV per atom lower, so this one may be unstable to a distortion that this supercell can't hold.", "The remaining notes are on the crystal's structure and ground state.", "Without spin–orbit coupling, a wide gap in r²SCAN of an oxide of Bi is typically within about 10% of the measured edge of absorption."]}, "run_times": {"this_property": ["Our DFT code, r²SCAN single point, 5 runs: from 14 s (24 atoms, 36 k-points) to 88 s (72 atoms, 1 k-point, spin-polarised) on 4 vCPUs, summing to 4.1 min.", "Our DFT code, HSE06 single point with band energies (24 atoms, 20 k-points, bands at 5 k-points): 2.2 min on 16 vCPUs (AMD EPYC).", "Our DFT code, r²SCAN single point with band energies (24 atoms, 60 k-points, bands at 4 k-points): 23 s on 4 vCPUs (AMD EPYC).", "Our DFT code, r²SCAN DFPT Γ-point phonons, permittivity and Born charges with their ground state (24 atoms, 36 k-points, further k-points of its own for the field's response): 76 s on 16 vCPUs (AMD EPYC).", "pydefect, finite-size charge corrections, 10 runs: 2 to 3 s each on 4 vCPUs (AMD EPYC), summing to 24 s.", "Its runs, timed or not, include those on the perfect crystal, and any on an element, but not those behind its hull of competing phases."]}}